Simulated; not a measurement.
{"title": "A matched pair for the selective deposition of HfO₂: HfCp(NMe₂)₃, with OctPO₃H₂ as the inhibitor, on W(110) and on Si₃N₄", "precursor": "HfCp(NMe₂)₃ [(cyclopentadienyl)tris(dimethylamido)hafnium]", "inhibitor": "OctPO₃H₂ [octylphosphonic acid]", "co-reactant": "H₂O [water]", "series": ["Selective deposition: each precursor, after OctPO₃H₂ [octylphosphonic acid], on two surfaces. The first is bare W(110), and the second is amorphous Si₃N₄ with 4.3 NH₂ and 4.3 NH per nm²", "Selective deposition: HfCp(NMe₂)₃ [(cyclopentadienyl)tris(dimethylamido)hafnium], after each inhibitor, on two surfaces. The first is bare W(110), and the second is amorphous Si₃N₄ with 4.3 NH₂ and 4.3 NH per nm²"], "method": "Plane-wave PAW DFT, on periodic slabs. Learned potentials quenched any glass and proposed the poses and paths, and r²SCAN+rVV10 refined the lowest, so it gives the structures, bond lengths and charges. The other functionals' energies are single points on those structures, with hybrids only where the slab has a gap. A lower pose or path may exist, and only a few sorts of first reaction were searched. On a layer those were up to three sorts at what is left of the surface, and one attack on the inhibitor.", "known_errors": "Such calculations failed our test of whether they predict a measured selectivity. A kinetic rule, which we fixed beforehand, turned their energies into a call of growth on one surface, on the other, or with no selectivity. It was right for 22 of 50 published cases (44%), where always saying “no selectivity” is right for 25. Of the 25 selective cases it got 6 and had 3 backwards, and it called 9 of the other 25 selective. Where all the functionals agreed it was right for 19 of 38. On 24 further cases it got 11, as does that same guess. This tests the slabs, the energies and that rule together, and says nothing of any one energy's accuracy. The simpler comparisons of rates that are given here weren't tested themselves, and neither they nor the methods' agreement should be read as a forecast of whether or where a film grows. Each surface is one small, ideal patch, which is taken to stay as it is. A rate is that of the most reactive site that was found, however scarce, so a face with few such sites can seem as reactive as one with many. Steps, grain boundaries, dirt, later reactions, the precursor's decomposition in the gas and the growth of nuclei are left out, so a ratio of first steps' rates isn't a film's selectivity. This method's transition states missed our check against measurements: r²SCAN+rVV10 put 18 of 19, mostly of small molecules on silicon and metals, lower against the gas than experiments do, and was off by 0.38 eV on average (76% of their mean size, or 3.7 decades in a rate at 250 °C), and rev-vdW-DF2 by 0.30 eV (59%). A second check judged r²SCAN+rVV10's mean errors by pass marks that we fixed beforehand. Its measurements are mostly of small molecules, and its desorptions mostly of weakly bound ones, near 200 K. The 55 free-energy barriers to desorption from metals were 22% off, mostly too high, which passes, but is no better than guessing one value for all (rev-vdW-DF2 was 30% off, mostly too low, and misses). Without Au and Ag r²SCAN+rVV10's error is 32%, which would miss. The 31 on bare oxides and graphite were 18% off, which passes (rev-vdW-DF2 was 29% off, and misses). The 20 prefactors of desorption were 1.5 decades off, mostly too high, which only just passes, but is no better than guessing one value for all. The 16 free-energy barriers to a first reaction on metals were 26% off, mostly too low, which misses (rev-vdW-DF2 was 26% off, mostly too low, and misses). The 14 free-energy barriers to a layer's decomposition on metals were 51% off, mostly too high, which misses, and is no better than guessing one value for all (rev-vdW-DF2 was 50% off, and misses). The worst was four times too high, in a perfect layer that left its fragments no free site, and 3 more layers gave no value. The 10 chances that a precursor reacts at a collision were 4.2 decades off, too high in 8, which misses, and is no better than guessing one value for all (rev-vdW-DF2 was 4.0 decades off, too high in 8, and misses). About half of those references are our estimates from the dose that saturates a face, whereas the calculation is for its best site. The 12 chances that H₂ or CH₄ reacts at a collision with a metal were 1.6 decades off, too high in 12, which passes (rev-vdW-DF2 was 1.0 decades off, too high in 10, and passes). The 43 full layers' densities were 27% off, which misses. On metals the outcome was right for 42 of 43 molecules that react on heating, and 18 of 27 that leave whole, which misses. Another 5 of its slowest cases hadn't ended. No rate was checked for a precursor of Mo, Ru or Hf, on a native oxide, or for any precursor on a layer. The Si₃N₄ slab isn't in its lowest form. The values here count from the slab as it was prepared, unless they say otherwise.", "definitions": "Energies are electronic ones, in eV, with no zero-point term. A binding energy, a top and a reaction energy count from the surface and the molecule apart, and are negative where they lie lower. A reaction's top is its highest saddle, or what stands in for one, and its products may lie higher still. Its barrier is that top above the whole molecule's bound state, as it's given. No barrier was searched between that state and the gas or a path's start, so the desorption barrier is taken as the binding's size. A reaction's values are those of the site where its path was followed, and its product may lie lower at another. A table of the fastest reaction's rates takes each method's own fastest at each temperature. But on a layer each reaction's way in from the gas was followed too, and gives the top where it's the harder step. A layer's loss counts from the intact layer, with any co-reactant apart. It's that of one of the better-held molecules, so a weaker one may go sooner, and the last ones later. A method that has no value for it is given r²SCAN+rVV10's in the fates. Those and the uptakes are a freshly dosed layer's, before any co-reactant. A star marks what is bound to the surface, and ·H a molecule or ligand that has taken up a hydrogen.", "rates": {"about": "Rates are by transition-state theory, from each named method's energies on r²SCAN+rVV10's structures, with a value for each temperature. The spread is the range of the methods' logarithms. rev-vdW-DF2 and optB88-vdW are close kin, so their agreement shows little. Gases are ideal, with their translation, rigid rotation, symmetry number and spin. Calculated vibrations are r²SCAN+rVV10's harmonic ones, of the whole molecule and of the surface's light atoms that it engages. A small imaginary one counts as real, and any under 50 cm⁻¹ is raised to that. Estimated vibrations come from a rule of ours, which turns a gas's rigid motions into soft vibrations and is fitted to calculated ones, so their prefactors are only typical ones. On 919 calculated states, most of them outside that fit, it misses the free energy's thermal part by 12% on average (about 13-fold in a rate at 280 °C), and by far more with bulky ligands, so it's shifted to match a like calculated state where there is one. For a bulky precursor that is bonded or reacting on an insulator's layer, that shift instead comes from fits of ours to how tightly its structure is held, made on about 4,000 calculated states. With each face left out in turn, they miss those states' thermal part by 5% on average (about threefold in a rate at 250 °C). They're less sure in the most crowded states, and at a top that is no saddle. On a conductor's layer the same fits are used, and are less sure, since they were made on insulators. They're corrected there by half of their mean miss on the clean face, for that precursor or else for others. Every site is taken to cover 0.2 nm², to match the calculated one, to ignore its neighbours and to trap each molecule that strikes it while it's empty. Desorption follows from that by detailed balance. “At once” marks a constant over kT/h, about 10¹³ s⁻¹, where this theory fails and no spread is given. A reaction's rate is how fast an unreacted site is converted for good, if that were its only reaction. A product can fall back until its by-product leaves, or until a further step uses it up, which is assumed to take a second. Only the time that a site spends unreacted is counted, so a rate can exceed that step's. A layer's group that leaves as a molecule counts as lost only once it's in the gas. An H atom that splits off an arriving molecule on a metal is assumed not to return. The rate includes the wait for a molecule, so it can't exceed the collisions, and methods that all reach that limit may still differ on the barrier. Tunnelling, other conformers and a weakly bound molecule's free gliding are left out, so the spread isn't the whole error. These are single steps on an ideal face, and not rates of growth.", "celsius": [150, 250, 350], "pressures_Pa": {"precursor": 10, "inhibitor": 100, "co-reactant": 100}}, "surfaces": {"W(110)": {"is": "bare W(110)", "work_function_eV": {"r²SCAN+rVV10": 4.99}}, "Si₃N₄": {"is": "amorphous Si₃N₄ with 4.3 NH₂ and 4.3 NH per nm²", "note": "This is one patch of 1.2 nm² of one glass, whose sites differ from each other and from other patches'. Its top has tetrahedra that share an edge, which may be unusually reactive.", "slab's_band_edges_from_the_vacuum_eV": {"r²SCAN+rVV10": {"highest_filled": -4.53, "lowest_empty": -0.76}, "HSE06-D3(BJ)": {"highest_filled": -5.15, "lowest_empty": -0.75}}}}, "precursor_on_the_clean_surfaces": {"W(110)": {"doubts": ["Some of these results are doubtful; see the notes after them."], "whole_molecule": {"held_by": "3 bonds between its Hf and the face's W, 7 bonds between its C and the face's W and 2 bonds between its N and the face's W", "shortest_distances_Å": {"its Hf to the face's W": 2.91, "its C to the face's W": 2.22, "its N to the face's W": 2.3}, "its_most_stretched_bond": "Hf–C, by 90%", "bader_charge_of_the_bound_molecule_e": -1.34, "binding_energy_eV": {"r²SCAN+rVV10": -4.46, "rev-vdW-DF2": -3.85, "optB88-vdW": -3.6, "spread": "0.86 eV (19%)"}, "vibrations": "calculated", "desorption": {"log10_prefactor_per_second_at_250_C": 22.3, "log10_rate_constant_per_second": {"r²SCAN+rVV10": [-31.5, -21.2, -14.2], "rev-vdW-DF2": [-24.2, -15.3, -9.3], "optB88-vdW": [-21.2, -12.9, -7.2], "spread": [10.3, 8.3, 7.0]}}}, "fastest_reaction_by_r²SCAN+rVV10_at_250_C": {"equation": "HfCp(NMe₂)₃ → C₁₁H₂₂HfN₃* + H*, by C–H scission", "doubts": ["Its top is the highest structure on the lowest way through all that DFT's search calculated, and may be no true saddle.", "Some of these results are doubtful; see the notes after them."], "sort": "scission of one of its C–H bonds", "lengths_at_its_top_Å": {"C–H, parting": 1.48}, "bader_charge_of_the_gas's_atoms_at_its_end_e": -2.16, "vibrations": "calculated", "log10_prefactor_per_second_at_250_C": 12.9, "notes_on_the_results": {"doubts": ["An approximate top stands in for its transition state, so its rate is rough.", "On its path the molecule comes near its periodic image, so the values include that contact."]}}, "other_reactions": [{"equation": "HfCp(NMe₂)₃ → Hf(C₅H₅)(NMe₂)₂* + NMe₂*", "doubts": ["Some of these results are doubtful; see the notes after them."], "notes_on_the_results": {"doubts": ["On its path the molecule comes near its periodic image, so the values include that contact.", "Its reaction energy is that of a lower form of the product, to which no way was calculated."]}}, {"equation": "HfCp(NMe₂)₃ → Hf(NMe₂)₃* + C₅H₅*", "no_result": "DFT followed it, but its top, its product or its rate was unsound, so its values are left out. As calculated it wasn't clearly faster than those that are given, though it might be."}], "notes_on_the_results": {"doubts": ["The bound molecule comes within 2.2 Å of its periodic image, so its energy includes that contact.", "The bound molecule has a bond far longer than in the gas (Hf–C, by 90%), so it's only loosely called whole. Its binding, and the barriers that count from it, are those of a molecule that has already opened or partly come apart."]}}, "Si₃N₄": {"cell": "1.16 nm², 105 atoms before the gas, 1×1 k-points and 510 eV", "doubts": ["Some of these results are doubtful; see the notes after them."], "whole_molecule": {"held_by": "1 hydrogen bond between its N and the face's H", "shortest_distances_Å": {"its N to the face's H": 2.15}, "bader_charge_of_the_bound_molecule_e": 0.0, "binding_energy_eV": {"r²SCAN+rVV10": -1.09, "rev-vdW-DF2": -0.96, "optB88-vdW": -1.28, "HSE06-D3(BJ)": -1.22, "ωB97M-V": -1.21, "spread": "0.32 eV (29%)"}, "vibrations": "calculated", "desorption": {"log10_prefactor_per_second_at_250_C": 19.2, "log10_rate_constant_per_second": {"r²SCAN+rVV10": [7.5, 9.8, 11.3], "rev-vdW-DF2": [9.1, 11.1, 12.3], "optB88-vdW": [5.3, 8.0, 9.8], "HSE06-D3(BJ)": [6.1, 8.6, 10.3], "ωB97M-V": [6.1, 8.6, 10.3], "spread": [3.8, 3.1, 2.5]}}}, "fastest_reaction_by_r²SCAN+rVV10_at_250_C": {"equation": "N–H* + HfCp(NMe₂)₃ → N–Hf(C₅H₅)(NMe₂)₂* + HNMe₂", "sort": "exchange of its NMe₂ with the face's N–H", "lengths_at_its_top_Å": {"N–H, parting": 1.25, "H–N, forming": 1.35, "Hf–N, forming": 2.56}, "reaction_energy_with_the_by_product_in_the_gas_eV": {"r²SCAN+rVV10": -0.83, "rev-vdW-DF2": -0.72, "optB88-vdW": -0.96, "HSE06-D3(BJ)": -1.06, "ωB97M-V": -1.0, "spread": "0.34 eV (41%)"}, "desorption_barrier_of_the_by_product_eV": {"r²SCAN+rVV10": 0.34, "rev-vdW-DF2": 0.2, "optB88-vdW": 0.33, "HSE06-D3(BJ)": 0.26, "ωB97M-V": 0.4, "spread": "0.20 eV (59%)"}, "vibrations": "calculated", "log10_prefactor_per_second_at_250_C": 11.1}, "other_reactions": [{"equation": "N–H* + HfCp(NMe₂)₃ → N–Hf(NMe₂)₃* + CpH", "doubts": ["Some of these results are doubtful; see the notes after them."], "r²SCAN+rVV10": {"reaction_energy_with_the_by_product_in_the_gas_eV": -0.12}, "notes_on_the_results": {"doubts": ["On its path the molecule comes near its periodic image, so the values include that contact."]}}, {"equation": "HfCp(NMe₂)₃ → HfC₁₁H₂₃N₃*, with new covalent bonds", "no_result": "DFT followed it, but its top, its product or its rate was unsound, so its values are left out. As calculated it wasn't clearly faster than those that are given, though it might be."}], "notes_on_the_results": {"doubts": ["The search for poses also met a reacted state at about -1.5 eV in r²SCAN+rVV10, below the bound molecule and every product on the surface that is given. No path to it is given, so the molecule may be held more firmly than these values and rates suggest."]}}}, "inhibitor_on_the_clean_surfaces": {"W(110)": {"cell": "1.48 nm², 84 atoms before the gas, 3×3 k-points and 540 eV", "doubts": ["Some of these results are doubtful; see the notes after them."], "whole_molecule": {"held_by": "1 bond between its O and the face's W", "shortest_distances_Å": {"its O to the face's W": 2.09}, "its_most_stretched_bond": "O–H, by 4%", "bader_charge_of_the_bound_molecule_e": -0.16, "binding_energy_eV": {"r²SCAN+rVV10": -2.48, "rev-vdW-DF2": -2.14, "optB88-vdW": -2.31, "spread": "0.34 eV (14%)"}, "vibrations": "calculated", "desorption": {"log10_prefactor_per_second_at_250_C": 20.9, "log10_rate_constant_per_second": {"r²SCAN+rVV10": [-8.7, -3.0, 0.8], "rev-vdW-DF2": [-4.6, 0.3, 3.6], "optB88-vdW": [-6.7, -1.4, 2.2], "spread": [4.1, 3.3, 2.8]}}}, "fastest_reaction_by_r²SCAN+rVV10_at_250_C": {"equation": "OctPO₃H₂ → C₈H₁₈O₃P* + H*, by O–H scission", "doubts": ["Some of these results are doubtful; see the notes after them."], "sort": "scission of its O–H bond", "lengths_at_its_top_Å": {"O–H, parting": 1.14}, "bader_charge_of_the_gas's_atoms_at_its_end_e": -1.3, "reaction_energy_eV": {"r²SCAN+rVV10": -4.16, "rev-vdW-DF2": -3.67, "optB88-vdW": -3.84, "spread": "0.49 eV (12%)"}, "vibrations": "calculated", "log10_prefactor_per_second_at_250_C": 13.3, "notes_on_the_results": {"doubts": ["On its path the molecule comes near its periodic image, so the values include that contact."]}}, "other_reactions": [{"equation": "OctPO₃H₂ → C₈H₁₈O₃P* + H*, by C–H scission", "doubts": ["Some of these results are doubtful; see the notes after them."], "r²SCAN+rVV10": {"reaction_energy_eV": -2.96}, "notes_on_the_results": {"doubts": ["On its path the molecule comes near its periodic image, so the values include that contact.", "Its reaction energy is that of a lower form of the product, to which no way was calculated."]}}], "notes_on_the_results": {"doubts": ["The bound molecule comes within 2.0 Å of its periodic image, so its energy includes that contact."]}}, "Si₃N₄": {"cell": "2.33 nm², 210 atoms before the gas, 1×1 k-points and 540 eV", "whole_molecule": {"held_by": "2 hydrogen bonds between its H and the face's N and 1 hydrogen bond between its O and the face's H", "shortest_distances_Å": {"its H to the face's N": 1.41, "its O to the face's H": 1.77}, "its_most_stretched_bond": "O–H, by 15%", "bader_charge_of_the_bound_molecule_e": -0.19, "binding_energy_eV": {"r²SCAN+rVV10": -1.89, "rev-vdW-DF2": -1.73, "optB88-vdW": -2.02, "HSE06-D3(BJ)": -2.05, "ωB97M-V": -1.81, "spread": "0.32 eV (17%)"}, "vibrations": "calculated", "desorption": {"log10_prefactor_per_second_at_250_C": 22.0, "log10_rate_constant_per_second": {"r²SCAN+rVV10": [-0.4, 3.9, 6.8], "rev-vdW-DF2": [1.5, 5.4, 8.1], "optB88-vdW": [-2.0, 2.6, 5.7], "HSE06-D3(BJ)": [-2.4, 2.3, 5.5], "ωB97M-V": [0.5, 4.6, 7.4], "spread": [3.9, 3.1, 2.6]}}}, "fastest_reaction_by_r²SCAN+rVV10_at_250_C": {"equation": "NH₂* + OctPO₃H₂ → C₈H₁₈O₃P* + NH₃", "sort": "condensation of its O–H with the face's N–H group", "lengths_at_its_top_Å": {"O–H, parting": 1.95, "H–N, forming": 1.02, "Si–O, forming": 2.4}, "reaction_energy_with_the_by_product_in_the_gas_eV": {"r²SCAN+rVV10": -1.31, "rev-vdW-DF2": -1.15, "optB88-vdW": -1.46, "HSE06-D3(BJ)": -1.36, "ωB97M-V": -1.42, "spread": "0.31 eV (24%)"}, "desorption_barrier_of_the_by_product_eV": {"r²SCAN+rVV10": 0.89, "rev-vdW-DF2": 0.77, "optB88-vdW": 0.81, "HSE06-D3(BJ)": 0.88, "ωB97M-V": 0.75, "spread": "0.14 eV (16%)"}, "vibrations": "calculated", "log10_prefactor_per_second_at_250_C": 11.7, "notes_on_the_results": {"doubts": ["Bonds other than its own changed too, and the energies include that."]}}, "other_reactions": [{"equation": "OctPO₃H₂ → C₈H₁₈O₃P* + H*, by O–H scission, opening one of the face's Si–N bonds", "doubts": ["Some of these results are doubtful; see the notes after them."], "r²SCAN+rVV10": {"reaction_energy_eV": -2.08}, "notes_on_the_results": {"doubts": ["At 250 °C its product mostly falls back.", "One of its bonds parts where no saddle was located, so its saddle is that of another stage."]}}]}}, "inhibitor_layers": {"W(110)": {"form": "a layer of PC₈H₁₈O₃ from OctPO₃H₂, held by O–W bonds (OctPO₃H₂ → PC₈H₁₈O₃* + ½ H₂)", "doubts": ["Some of these results are doubtful; see the notes after them."], "molecules_in_the_cell": 8, "molecules_per_nm2": 5.4, "height_Å": 14.0, "bonds_to_the_face": {"O–W": {"for_each_molecule": 2.5, "mean_Å": 2.21}}, "share_of_the_face_hidden_from_above": 1.0, "widest_opening_from_above_Å": 0.2, "widest_opening_with_one_missing_Å": 0.0, "energy_of_adding_the_first_eV": {"r²SCAN+rVV10": -3.37, "rev-vdW-DF2": -2.99, "optB88-vdW": -3.21, "spread": "0.38 eV (11%)"}, "loss_by_heat": {"equation": "C₈H₁₈O₃P* → C₈H₁₈O₂P* + O*", "doubts": ["An acid's layer on a metal may also decompose by C–H scission, which wasn't searched, and so may go far sooner than this.", "Some of these results are doubtful; see the notes after them."], "reaction_energy_eV": {"r²SCAN+rVV10": -0.28, "rev-vdW-DF2": -0.26, "optB88-vdW": -0.18, "spread": "0.10 eV (36%)"}, "vibrations": "estimated", "log10_rate_of_crossing_its_top_per_molecule_per_second": {"r²SCAN+rVV10": [1.9, 4.1, 5.6], "rev-vdW-DF2": [2.5, 4.6, 6.0], "optB88-vdW": [1.3, 3.6, 5.2], "spread": [1.2, 1.0, 0.8]}, "notes_on_the_results": {"doubts": ["By r²SCAN+rVV10 at 250 °C its product mostly falls back, so its rate of crossing is an upper limit on its decomposing by this path.", "Its top has no imaginary vibration among the atoms that were moved, so it's very flat, or needs more of the face to move.", "One of its bonds parts where no saddle was located, so its saddle is that of another stage.", "In C₈H₁₈O₃P* → C₈H₁₈O₂P* + O* nothing was followed to the gas. Its products lie where the path ended, which may be far above their lowest places. So the molecule may decompose nearly as fast as it crosses that top."]}}, "loss_by_H₂O": {"equation": "C₈H₁₈O₃P* + H₂O → OctPO₃H₂ + OH* (one of its paths)", "doubts": ["Some of these results are doubtful; see the notes after them."], "note": "In r²SCAN+rVV10 its top is crossed far faster than this, and the rate is set by the escape of what leaves.", "reaction_energy_with_the_by_product_adsorbed_eV": {"r²SCAN+rVV10": -0.08, "rev-vdW-DF2": -0.01, "optB88-vdW": -0.05, "spread": "0.07 eV"}, "reaction_energy_with_the_by_product_in_the_gas_eV": {"r²SCAN+rVV10": 2.04, "rev-vdW-DF2": 1.77, "optB88-vdW": 2.22, "spread": "0.45 eV (22%)"}, "vibrations": "calculated", "log10_rate_per_molecule_per_second": {"r²SCAN+rVV10": [-11.7, -7.0, -3.9], "rev-vdW-DF2": [-8.5, -4.5, -1.8], "optB88-vdW": [-13.8, -8.8, -5.3], "spread": [5.3, 4.3, 3.5]}, "notes_on_the_results": {"doubts": ["The layer is crowded, in that its weakest molecule gains 0.8 eV less than a lone one in r²SCAN+rVV10. Any one molecule's loss can relieve that, so a fast loss may only thin the layer."]}}, "notes_on_the_results": {"doubts": ["The program warned of the cell with 8 molecules (density in vacuum).", "The program warned of the cell with 9 molecules (density in vacuum)."]}}, "Si₃N₄": {"form": "a layer of PC₈H₁₈O₃ from OctPO₃H₂, held by O–Si bonds, in place of some of the face's NH₂ (OctPO₃H₂ + NH₂* → PC₈H₁₈O₃* + NH₃)", "molecules_in_the_cell": 5, "molecules_per_nm2": 4.3, "height_Å": 10.4, "bonds_to_the_face": {"O–Si": {"for_each_molecule": 1.0, "mean_Å": 1.64}}, "hydrogen_bonds": {"the face's N–H to its O": {"for_each_molecule": 0.8, "mean_Å": 1.86}}, "share_of_the_face_hidden_from_above": 1.0, "widest_opening_from_above_Å": 0.0, "widest_opening_with_one_missing_Å": 0.2, "face's_protons_left_in_the_cell": {"N–H": 6}, "energy_of_adding_the_first_eV": {"r²SCAN+rVV10": -1.85, "rev-vdW-DF2": -1.72, "optB88-vdW": -2.02, "HSE06-D3(BJ)": -2.02, "ωB97M-V": -1.92, "spread": "0.30 eV (16%)"}, "loss_by_heat": {"equation": "C₈H₁₈O₃P* + H* → C₈H₁₈ + HO₃P*", "doubts": ["Some of these results are doubtful; see the notes after them."], "reaction_energy_with_the_by_product_in_the_gas_eV": {"r²SCAN+rVV10": 3.24, "rev-vdW-DF2": 3.04, "optB88-vdW": 3.38, "HSE06-D3(BJ)": 3.36, "ωB97M-V": 3.31, "spread": "0.34 eV (10%)"}, "vibrations": "calculated", "log10_rate_per_molecule_per_second": {"r²SCAN+rVV10": [-19.3, -13.0, -8.7], "rev-vdW-DF2": [-17.9, -11.9, -7.8], "optB88-vdW": [-18.6, -11.9, -7.8], "HSE06-D3(BJ)": [-21.2, -14.5, -10.0], "ωB97M-V": [-20.7, -14.1, -9.7], "spread": [3.3, 2.6, 2.2]}, "notes_on_the_results": {"doubts": ["The layer is crowded, in that its weakest molecule gains 0.5 eV less than a lone one in r²SCAN+rVV10. Any one molecule's loss can relieve that, so a fast loss may only thin the layer."]}}, "loss_by_H₂O": {"equation": "C₈H₁₈O₃P* + H₂O → OctPO₃H₂ + OH*", "doubts": ["Some of these results are doubtful; see the notes after them."], "reaction_energy_with_the_by_product_in_the_gas_eV": {"r²SCAN+rVV10": 1.98, "rev-vdW-DF2": 1.85, "optB88-vdW": 2.38, "HSE06-D3(BJ)": 2.05, "ωB97M-V": 2.17, "spread": "0.53 eV (27%)"}, "vibrations": "calculated", "log10_rate_per_molecule_per_second": {"r²SCAN+rVV10": [-12.3, -7.9, -5.9], "rev-vdW-DF2": [-10.7, -7.2, -5.6], "optB88-vdW": [-17.1, -11.5, -7.8], "HSE06-D3(BJ)": [-13.2, -8.7, -6.7], "ωB97M-V": [-14.6, -9.5, -6.9], "spread": [6.4, 4.3, 2.2]}, "notes_on_the_results": {"doubts": ["The layer is crowded, in that its weakest molecule gains 0.5 eV less than a lone one in r²SCAN+rVV10. Any one molecule's loss can relieve that, so a fast loss may only thin the layer."]}}}}, "precursor_on_a_full_layer": {"W(110)": {"note": "These take the layer as given, though r²SCAN+rVV10 doesn't show it to stay at 150 or 250 or 350 °C.", "cell": "1.48 nm², with 324 atoms in the slab and its layer, 2×2 k-points and a cutoff of 540 eV", "not_searched": ["The clean face's reaction HfCp(NMe₂)₃ → Hf(NMe₂)₃* + C₅H₅* wasn't searched here."], "whole_molecule": {"held_by": "no bond or hydrogen bond, going by distances", "shortest_distances_Å": {"its H to an inhibitor's H": 2.22}, "height_of_its_Hf_above_the_undisturbed_layer's_highest_heavy_atom_Å": 2.8, "bader_charge_of_the_bound_molecule_e": 0.01, "binding_energy_eV": {"r²SCAN+rVV10": -0.64, "rev-vdW-DF2": -0.59, "optB88-vdW": -0.91, "spread": "0.32 eV (50%)"}, "vibrations": "estimated", "desorption": {"log10_rate_constant_per_second": {"r²SCAN+rVV10": [12.8, "at once", "at once"], "rev-vdW-DF2": ["at once", "at once", "at once"], "optB88-vdW": [9.6, 11.5, 12.7]}}}}, "Si₃N₄": {"cell": "1.16 nm², with 240 atoms in the slab and its layer, 1×1 k-points and a cutoff of 540 eV", "not_searched": ["The clean face's reaction HfCp(NMe₂)₃ → HfC₁₁H₂₃N₃*, with new covalent bonds wasn't searched here.", "The clean face's reaction N–H* + HfCp(NMe₂)₃ → N–Hf(NMe₂)₃* + CpH wasn't searched here."], "whole_molecule": {"held_by": "no bond or hydrogen bond, going by distances", "shortest_distances_Å": {"its H to an inhibitor's H": 2.15}, "height_of_its_Hf_above_the_undisturbed_layer's_highest_heavy_atom_Å": 2.4, "bader_charge_of_the_bound_molecule_e": 0.01, "binding_energy_eV": {"r²SCAN+rVV10": -0.59, "rev-vdW-DF2": -0.55, "optB88-vdW": -0.89, "HSE06-D3(BJ)": -0.62, "ωB97M-V": -0.71, "spread": "0.34 eV (58%)"}, "vibrations": "estimated", "desorption": {"log10_rate_constant_per_second": {"r²SCAN+rVV10": ["at once", "at once", "at once"], "rev-vdW-DF2": ["at once", "at once", "at once"], "optB88-vdW": [9.9, 11.6, 12.8], "HSE06-D3(BJ)": ["at once", "at once", "at once"], "ωB97M-V": [11.9, "at once", "at once"]}}}}}, "precursor_on_a_layer_with_one_molecule_missing": {"W(110)": {"note": "These take the layer as given, though r²SCAN+rVV10 doesn't show it to stay at 150 or 250 or 350 °C.", "cell": "1.48 nm², with 294 atoms in the slab and its layer, 2×2 k-points and a cutoff of 540 eV", "not_searched": ["The clean face's reaction HfCp(NMe₂)₃ → Hf(NMe₂)₃* + C₅H₅* wasn't searched here."], "whole_molecule": {"held_by": "no bond or hydrogen bond, going by distances", "shortest_distances_Å": {"its Hf to an inhibitor's H": 3.33}, "height_of_its_Hf_above_the_undisturbed_layer's_highest_heavy_atom_Å": 2.9, "bader_charge_of_the_bound_molecule_e": 0.02, "binding_energy_eV": {"r²SCAN+rVV10": -0.68, "rev-vdW-DF2": -0.62, "optB88-vdW": -0.91, "spread": "0.29 eV (43%)"}, "vibrations": "estimated", "desorption": {"log10_rate_constant_per_second": {"r²SCAN+rVV10": [12.3, "at once", "at once"], "rev-vdW-DF2": ["at once", "at once", "at once"], "optB88-vdW": [9.6, 11.4, 12.6]}}}, "notes_on_the_results": {"doubts": ["The search met a form of the layer that lies 0.40 eV below the one that it was given, and its energies count from that."]}}, "Si₃N₄": {"cell": "1.16 nm², with 213 atoms in the slab and its layer, 1×1 k-points and a cutoff of 540 eV", "not_searched": ["The clean face's reaction HfCp(NMe₂)₃ → HfC₁₁H₂₃N₃*, with new covalent bonds wasn't searched here.", "The clean face's reaction N–H* + HfCp(NMe₂)₃ → N–Hf(NMe₂)₃* + CpH wasn't searched here."], "whole_molecule": {"held_by": "no bond or hydrogen bond, going by distances", "shortest_distances_Å": {"its H to an inhibitor's H": 2.13}, "height_of_its_Hf_above_the_undisturbed_layer's_highest_heavy_atom_Å": 2.2, "bader_charge_of_the_bound_molecule_e": 0.02, "binding_energy_eV": {"r²SCAN+rVV10": -0.73, "rev-vdW-DF2": -0.63, "optB88-vdW": -0.97, "HSE06-D3(BJ)": -0.69, "ωB97M-V": -0.85, "spread": "0.34 eV (47%)"}, "vibrations": "estimated", "desorption": {"log10_rate_constant_per_second": {"r²SCAN+rVV10": [11.7, "at once", "at once"], "rev-vdW-DF2": ["at once", "at once", "at once"], "optB88-vdW": [8.9, 10.9, 12.2], "HSE06-D3(BJ)": [12.2, "at once", "at once"], "ωB97M-V": [10.3, 12.0, "at once"]}}}, "fastest_reaction_by_r²SCAN+rVV10_at_250_C": {"equation": "[C₈H₁₇O₃P]H* + HfCp(NMe₂)₃ → [C₈H₁₇O₃P]Hf(C₅H₅)(NMe₂)₂* + HNMe₂, where the inhibitor's group is in square brackets", "sort": "an attack at the inhibitor's own O–H", "lengths_at_its_top_Å": {"O–H, parting": 0.97, "H–N, forming": 2.55, "Hf–O, forming": 3.72}, "reaction_energy_with_the_by_product_in_the_gas_eV": {"r²SCAN+rVV10": 0.07, "rev-vdW-DF2": 0.4, "optB88-vdW": 0.06, "HSE06-D3(BJ)": 0.27, "ωB97M-V": -0.17, "spread": "0.57 eV"}, "desorption_barrier_of_the_by_product_eV": {"r²SCAN+rVV10": 0.88, "rev-vdW-DF2": 0.76, "optB88-vdW": 0.97, "HSE06-D3(BJ)": 0.77, "ωB97M-V": 1.03, "spread": "0.27 eV (31%)"}, "vibrations": "calculated and estimated", "log10_prefactor_per_second_at_250_C": 9.0, "notes_on_the_results": {"doubts": ["The search met a form of the layer that lies 0.25 eV below the one that it was given, and its energies count from that."]}}, "notes_on_the_results": {"doubts": ["The search met a form of the layer that lies 0.25 eV below the one that it was given, and its energies count from that."]}}}, "comparison": {"about": "These are calculated steps on ideal slabs, and no forecast of whether or where a film grows, even where the methods agree. A rule that we built on such steps called 22 of 50 published cases of selective deposition rightly (44%), where always saying “no selectivity” gets 25. What follows comes from the same states as the rates above. The precursor's uptake is how often an empty site gains it for at least a second. Where the bound molecule stays that long, every collision is assumed to count, less any that a calculated saddle before that state turns back. Otherwise it's the collisions times the chance of its likeliest reaction that leaves its central atom there. It has a range where a product can fall back or carry that atom off, or where the whole molecule, if it ignored its neighbours, would fill most sites but leaves within a second, as the further step that uses that state up takes a second or no time. Where r²SCAN+rVV10 has a by-product leave within that second, its calculated exit is the further step, and gives no range. By our own criterion the inhibitor stays where a lone molecule takes the layer's form within 100 s at 100 Pa, and then can't return to the gas within a second. A form that loses an H to a metal, or an acidic one to a bare metallic nitride's N or a metal's adsorbed O (whose hop to the metal is assumed), stays instead unless it's over 0.2 eV uphill in free energy, with that H adsorbed or gone as H₂ at 0.1 Pa, and always where we lack the H's energy. The layer is then taken to be complete, unless heat removes one of its molecules, or takes one over the top of a scission on a metal (other than a β hydrogen's), within a second, which may only thin it, and the precursor then has no rate. Nor has it where a form that wouldn't last crosses such a top, or loses one of two fragments other than H, sooner than it returns to the gas. Otherwise, where no form stays the surface is taken to be clean, though a few molecules may still break there, and where only another form does, whose layer wasn't calculated, the precursor has no rate. A layer is full by our own cut-off on what a further molecule gains, and a missing molecule's site is as it was before the inhibitor came. Further bonds, cross-links and reactions of a molecule's leftover ligands are left out, and only a few sorts of loss were searched. A form that has given off a by-product is assumed not to return, though on a hydroxylated oxide it might, by taking a neighbouring OH's proton.", "the_inhibitor's_fate": {"W(110)": {"note": "These leave out a possible way of decomposing, which wasn't searched.", "r²SCAN+rVV10": ["thins or decomposes", "thins or decomposes", "thins or decomposes"], "rev-vdW-DF2": ["thins or decomposes", "thins or decomposes", "thins or decomposes"], "optB88-vdW": ["thins or decomposes", "thins or decomposes", "thins or decomposes"]}, "Si₃N₄": {"r²SCAN+rVV10": ["stays", "stays", "stays"], "rev-vdW-DF2": ["stays", "stays", "stays"], "optB88-vdW": ["stays", "stays", "stays"], "HSE06-D3(BJ)": ["stays", "stays", "stays"], "ωB97M-V": ["stays", "stays", "stays"]}}, "log10_of_the_precursor's_uptake_on_W(110)_over_that_on_Si₃N₄": {"without the inhibitor": {"r²SCAN+rVV10": [2.6, 3.7, 4.4], "rev-vdW-DF2": [4.7, 5.4, 5.8], "optB88-vdW": [1.1, 2.4, 3.3], "spread": [3.6, 3.0, 2.5]}}, "at_250_C": {"the inhibitor": "By r²SCAN+rVV10, on W(110) the inhibitor thins or decomposes, and on Si₃N₄ it stays. On W(110) heat breaks up a better-held molecule of the layer in very roughly 10^-4 s (C₈H₁₈O₃P* → C₈H₁₈O₂P* + O*, -0.3 eV), though its fragments may rejoin. What that leaves can differ from the calculated gap.", "without the inhibitor": "By r²SCAN+rVV10, on W(110) the precursor binds by 4.5 eV and stays, and is assumed to be taken up at every collision, which is an upper limit, as any barrier on its way in is left out. On W(110) its bound state already has a bond far longer than in the gas, and so is partly reacted. On Si₃N₄ the precursor is taken up by reacting (N–H* + HfCp(NMe₂)₃ → N–Hf(C₅H₅)(NMe₂)₂* + HNMe₂), at about 10^0 s⁻¹. On Si₃N₄ a reaction whose path wasn't found could be faster. Its calculated uptake is at least tenfold faster on W(110) by all 3 methods. It's over 1 s⁻¹ on both by r²SCAN+rVV10 and optB88-vdW."}}, "run_times": {"about": "Measured hours of all the calculations that this pair draws on, most of which other records share. A card is a GPU.", "programs": ["dft", "dft", "PET-MAD-S 1.6.0", "dft-python", "simple-dftd3 1.7"], "r²SCAN+rVV10": {"core_hours": 4273.42, "card_hours": 0.26}, "rev-vdW-DF2": {"core_hours": 418.55}, "optB88-vdW": {"core_hours": 401.17}, "HSE06-D3(BJ)": {"core_hours": 156.4, "card_hours": 0.07}, "ωB97M-V": {"core_hours": 405.18, "card_hours": 0.12}, "searches, and other runs": {"core_hours": 1982.99, "card_hours": 0.33}}}